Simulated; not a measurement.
{"formula": "Ra2CrN3", "space_group": "P-1", "property": "spin–orbit splittings at the band edges", "method": {"name": "r²SCAN with spin–orbit coupling", "program": "dft", "known_error": "In our tests on 11 semiconductors with no atom heavier than tellurium, r²SCAN's split-off energies were typically 5% under the measured ones (in Carrier and Wei, arXiv:cond-mat/0403409), while its gaps are usually too narrow, and its spin splittings have had only one test against measurement (Sakano et al., arXiv:1205.3005)."}, "notes": ["The bands, and so the gap, were made self-consistent with spin–orbit coupling, with no atom moved.", "The crystal has an inversion, which with time reversal keeps every level twofold, so no band's spins are split.", "Coordinates of k are in the reciprocal axes of the conventional cell.", "The remaining notes are on the crystal's structure and ground state.", "Rough estimates, from structures that learned potentials relaxed, put some other structures of this formula higher, and DFT didn't calculate them.", "Nearly all the compounds of Ra from which the hull is built are copies of like elements' compounds, so a missing competing phase is likelier than usual."], "structure": {"cell": {"a": 6.113, "b": 6.421, "c": 7.198, "alpha": 72.99, "beta": 67.4, "gamma": 63.96}, "sites": [["Ra", "2i", 0.0823, 0.1842, 0.1665], ["Ra", "2i", 0.3389, 0.5585, 0.3074], ["Cr", "2i", 0.3691, 0.0554, 0.6723], ["N", "2i", 0.1507, 0.3316, 0.7264], ["N", "2i", 0.3186, 0.9268, 0.4961], ["N", "2i", 0.4013, 0.8554, 0.886]], "relaxed_in": "r²SCAN", "starting_structure": "a guess, made by putting other elements into another crystal's structure, with its cell estimated from like compounds, by learned potentials and a fit to DFT's volumes"}, "values": {"r²SCAN_gap_without_the_coupling_eV": 0.85, "r²SCAN_gap_with_the_coupling_eV": 0.86, "valence_top_at": "zone-boundary point k = (0.5, 0, 0.5)", "conduction_bottom_at": "near k = (0.09, −0.26, 0.21)", "valence_spin_splitting_meV": 0, "valence_spin_splitting_coefficient_α_eV_Å": 0, "conduction_spin_splitting_meV": 0, "conduction_spin_splitting_coefficient_α_eV_Å": 0}, "ground_state": {"method": "r²SCAN", "program": "dft", "energy_above_hull_meV_per_atom": 0, "magnetic_order": "none"}, "notes_on_the_results": {"notes": ["Without the coupling, neither edge is a threefold level that lies clear of the other bands, so no split-off energy is given.", "The remaining notes are on the crystal's structure and ground state.", "At its size, the gap in r²SCAN is typically 20 to 40% too narrow, by our tests, and can be under half the real one."]}, "run_times": {"this_property": ["r²SCAN+SOC single point with band energies (12 atoms, 80 k-points, with a search for the band edges over many further k-points): 11 min on 16 vCPUs (Intel Xeon)."]}}